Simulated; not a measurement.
{"property": "energy of a planar fault", "host": "Ag", "host_structure": "fcc", "fault": "inclusion of four hexagonally stacked layers on (1 1 1)", "series": ["The inclusion of four hexagonally stacked layers on (1 1 1) in fcc crystals", "Planar faults in fcc Ag"], "definition": "The energy is the excess over the perfect crystal, for each unit of the fault's area. The energy is the whole inclusion's, with both its faces.", "method": "r²SCAN, with plane waves and PAW, in a periodic cell of 13 atoms with no vacuum, and one fault in its 31 Å. The stacking defines the structure, so none was searched for. The atoms and the cell relaxed along the normal, keeping the threefold symmetry. The plane waves faded out smoothly about a cutoff of 420 eV, with Gaussian smearing of 0.2 eV, and energies are taken to zero width. It was relaxed on 21×21×2 k-points, and its energy is on 38×38×4. The DFT code's search for lower electronic states ran on each final structure, and included magnetic ones. PBEsol, RPBE and LDA repeated it as single points on r²SCAN's structures, at 330, 330 and 330 eV. The structures were scaled by 0.988 for PBEsol, 1.026 for RPBE and 0.975 for LDA, which brings the pure host to that functional's own volume. There is no spin–orbit coupling, and no vibration or temperature. Neighbours are listed out to 3.54 Å, or to 1.22 times the nearest one's distance if that is more.", "known_errors": "Against measured intrinsic faults in eight fcc metals, three of them from compilations, the median error was 7% (11 mJ/m²) in r²SCAN, 9% in PBEsol and 21% in RPBE. Other stackings weren't checked, nor any hcp metal but Co. Cells half as long again moved 14 faults' energies by 1.2 mJ/m² (0.5%) on average, and at most by 9 (2.5%). A metal's expansion is an estimate, corrected by the finer mesh's stress and a guessed stiffness, and can differ by 0.05 Å from its relaxed structure's.", "fault_energy_mJ_per_m2": {"r2SCAN": 37.4, "PBEsol": 51.2, "RPBE": 25.5, "LDA": 59.6}, "agreement": "The methods agree on the sign. They span 34.1, or 79% of their mean size.", "at_the_fault_r2SCAN": {"energy_for_each_cell_of_the_plane_meV": 17.0, "area_of_that_cell_ang2": 7.3, "on_the_coarser_mesh_mJ_per_m2": 23.0, "expansion_along_the_normal_ang": 0.04, "before_relaxing_mJ_per_m2": 38.4, "layers_by_cubic_or_hexagonal_stacking": "ccccchhhhcccc", "nearest_inequivalent_atoms": [{"element": "Ag", "height_ang": -3.57, "stacking": "hexagonal", "neighbours_ang": "9 Ag at 2.904, 3 Ag at 2.910", "bader_charge_e": 0.0}, {"element": "Ag", "height_ang": -1.19, "stacking": "hexagonal", "neighbours_ang": "6 Ag at 2.903, 6 Ag at 2.911", "bader_charge_e": 0.0}]}, "perfect_crystal_r2SCAN": {"space_group": "Fm-3m (225)", "unstrained_cell_to_which_the_indices_refer": {"a_ang": 4.105, "b_ang": 4.105, "c_ang": 4.105, "alpha": 90.0, "beta": 90.0, "gamma": 90.0}, "bulk_modulus_at_fixed_shape_and_sites_GPa": 103, "atoms": [{"element": "Ag", "neighbours_ang": "12 Ag at 2.903", "bader_charge_e": 0.0}]}, "structure_r2SCAN": {"space_group": "P-3m1 (164)", "cell_ang": [[2.903, 0.0, 0.0], [1.451, 2.514, 0.0], [0.0, 0.0, 30.851]], "atoms_ang": ["Ag 0.000 0.000 -0.019", "Ag 2.903 1.676 2.351", "Ag 1.451 0.838 4.721", "Ag 0.000 0.000 7.092", "Ag 2.903 1.676 9.462", "Ag 1.451 0.838 11.838", "Ag 2.903 1.676 14.217", "Ag 1.451 0.838 16.597", "Ag 2.903 1.676 18.976", "Ag 1.451 0.838 21.351", "Ag 0.000 0.000 23.722", "Ag 2.903 1.676 26.092", "Ag 1.451 0.838 28.462"]}, "run_times": ["r²SCAN relaxation of the perfect crystal, in the DFT code (1 atoms): 11 s on 8 vCPUs (AMD EPYC).", "r²SCAN relaxation of a fault, with single points of it and of the perfect crystal, in the DFT code (13 atoms): 1,755 s on 16 vCPUs (Intel Xeon).", "PBEsol search for the perfect crystal's volume, in the DFT code (1 atoms): 5 s on 8 vCPUs (AMD EPYC).", "PBEsol single points on r²SCAN's structures, in the DFT code (13 atoms): 378 s on 16 vCPUs (Intel Xeon).", "RPBE search for the perfect crystal's volume, in the DFT code (1 atoms): 6 s on 8 vCPUs (AMD EPYC).", "RPBE single points on r²SCAN's structures, in the DFT code (13 atoms): 272 s on 16 vCPUs (Intel Xeon).", "LDA search for the perfect crystal's volume, in the DFT code (1 atoms): 4 s on 8 vCPUs (AMD EPYC).", "LDA single points on r²SCAN's structures, in the DFT code (13 atoms): 331 s on 16 vCPUs (Intel Xeon)."]}